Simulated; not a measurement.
{"formula": "Ba2Au5Bi3", "space_group": "Ibam", "property": "orbital make-up of the electronic states", "method": {"name": "r²SCAN+rVV10, with Löwdin's projections of the states", "program": "our DFT code", "known_error": "In our tests on 61 crystals, our DFT code and VASP agreed within 0.05 eV on a centre and 1 point on a share nine times in ten, but another choice of orbitals often changes a share by 10 to 60% of itself, and typically moves a centre by 0.1 eV, or by 0.3 for an early metal's d and 0.7 for a metal's p."}, "notes": ["Our DFT code projects the states on free atoms' orbitals, made orthogonal by Löwdin's method, and our own script averages over energy, so counts and shares are approximate.", "A shell's centre is the mean energy of the middle 80% of its filled states, over all its element's atoms, and its marks are the means around their 10% and 90% points. Its count includes its share of the bonds, so a formally empty shell has one too.", "Energies are from the Fermi level, and states are counted down to −12 eV, or −17 for Ba 5p, Bi 6s and Bi 6p. A shell may have gaps between its marks, so its centre is a mean and needn't be a level. Weight in a distant band can pull a mark far out, and the centre too.", "Densities of states are of both spins, and are converged to about 5%, except beside narrow peaks and in dips. Those at the Fermi level are averaged over about 0.1 eV, so beside a steep edge they take in its tail.", "The rest of the states lies in shells that aren't named, such as most elements' outer s, or in no orbital, as between the atoms. Most metals' empty p shells aren't projected on, so their neighbours' counts and shares take in part of that weight.", "The empty d shell of Ba is projected on for the shares, and not for the counts.", "The d shell of Ba is wide enough to take in part of the neighbours' states, so its weight at the Fermi level can be too high.", "These states are calculated without spin–orbit coupling, which would split Au 5d, Ba 5p and Bi 6p."], "values": {"filled_shells": {"Ba 5p": {"electrons_per_atom": 6.0, "centre_eV": -13.93, "lower_mark_eV": -14.1, "upper_mark_eV": -13.6}, "Au 5d": {"electrons_per_atom": 9.8, "centre_eV": -4.46, "lower_mark_eV": -5.5, "upper_mark_eV": -3.0}, "Bi 6s": {"electrons_per_atom": 1.9, "centre_eV": -11.15, "lower_mark_eV": -12.2, "upper_mark_eV": -4.9}, "Bi 6p": {"electrons_per_atom": 3.8, "centre_eV": -3.09, "lower_mark_eV": -6.0, "upper_mark_eV": -0.6}}, "states_at_the_fermi_level_per_eV_per_atom": 0.31, "mean_states_per_eV_per_atom_in_ranges_from_the_fermi_level": {"−1.5 to 0 eV": 0.46, "−0.3 to 0 eV": 0.36, "0 to 0.3 eV": 0.41, "0 to 1.5 eV": 0.33}, "shares_at_the_fermi_level_percent": {"Bi 6p": 40, "Ba 5d": 20, "Au 5d": 12, "Bi 6s": 3, "the rest": 24}, "states_at_the_fermi_level_per_eV_per_atom_of_its_element": {"Ba 5d": 0.31, "Au 5d": 0.076, "Bi 6s": 0.031, "Bi 6p": 0.42}}, "structure": {"cell": {"a": 11.403, "b": 13.701, "c": 6.977}, "sites": [["Ba", "8j", 0.2344, 0.1273, 0], ["Au", "4a", 0, 0, 0.25], ["Au", "8g", 0, 0.2735, 0.25], ["Au", "8j", 0.1454, 0.3781, 0], ["Bi", "4b", 0.5, 0, 0.25], ["Bi", "8j", 0.1147, 0.8648, 0]], "relaxed_in": "r²SCAN+rVV10", "starting_structure": "a calculated one from the Alexandria database"}, "ground_state": {"method": "r²SCAN+rVV10", "program": "our DFT code", "energy_above_hull_meV_per_atom": 47, "magnetic_order": "none"}, "notes_on_the_results": {"notes": ["Within 1.5 eV of the Fermi level the density of states, per eV and atom and averaged over about 0.1 eV, is highest (0.57) at −1.15 eV. It stays above half of that from −2.63 to +0.47 eV, which reaches beyond those 1.5 eV. Within 1.5 eV of the Fermi level it is lowest (0.23) at +0.60 eV."]}, "run_times": {"this_property": ["Our DFT code, r²SCAN+rVV10 single point with density of states, 2 runs (20 atoms, 6×6×6 k-mesh, 11×11×11 k-mesh for the density of states): 4.6 to 6.2 min each on 16 vCPUs (Intel Xeon).", "Of these, the runs added for the analysis of the shells (methods run: r²SCAN+rVV10) used 98 vCPU-minutes.", "Of these, the runs added for the analysis of the Fermi level (methods run: r²SCAN+rVV10) used 74 vCPU-minutes.", "A calculation may also rest on runs that weren't added for it."]}}